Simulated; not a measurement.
{"formula": "SrPd", "space_group": "P6_3/mmc", "property": "electric field gradients and quadrupole couplings", "method": {"name": "r²SCAN", "program": "our DFT code", "known_error": "In our tests on 74 crystals, 83 quadrupole couplings of various elements lay typically 10% from the measured ones, and within 25% four times in five, though small ones can be far off."}, "notes": ["The gradients are for atoms at rest. Vzz is the tensor's principal value of largest size. A coupling is the size of eQVzz/h, for the isotope's tabulated quadrupole moment Q (Stone, IAEA, INDC(NDS)-0833, 2021).", "The gradient at Pd is what is left of large parts that cancel. In our repeats of gradients over 0.3 × 10²¹ V/m² that passed our other checks, our DFT code's and VASP's sizes differed by over a quarter at 3 of 36 sites of Pd and 12 of 55 of Pt."], "caution": "Some of these results are doubtful; see the notes after them.", "values": {"sites": {"Sr": {"Vzz_1e21_V_per_m2": 5.63, "asymmetry": 0.0, "isotope": "87Sr", "quadrupole_coupling_size_MHz": 41.5, "highest_NQR_line_MHz": 6.92}, "Pd": {"Vzz_1e21_V_per_m2": -13.5, "asymmetry": 0.0, "Vzz_axis": "along c (towards a neighbouring Pd)", "isotope": "105Pd", "quadrupole_coupling_size_MHz": 216, "highest_NQR_line_MHz": 64.8}}}, "structure": {"cell": {"a": 4.855, "c": 5.499}, "sites": [["Sr", "2c", "1/3", "2/3", 0.25], ["Pd", "2a", 0, 0, 0]], "relaxed_in": "r²SCAN", "starting_structure": "a calculated one from the Alexandria database"}, "ground_state": {"method": "r²SCAN", "program": "our DFT code", "energy_above_hull_meV_per_atom": 16, "magnetic_order": "none"}, "notes_on_the_results": {"notes": ["By Löwdin's projections, Pd's d orbitals hold 9.46 electrons, and dxy + dx²−y² − (dxz + dyz)/2 − dz² is +0.05, with z along the axis of Vzz. These counts move charge from anions to cations, so they compare only between sites with like neighbours, and to about 0.03 electron. A positive imbalance makes Vzz more positive, but uneven p orbitals, which aren't counted, often outweigh it.", "At Sr, a coarser mesh of k-points may change the gradient by up to a quarter, or by 0.04 × 10²¹ V/m² where it is small.", "The remaining notes are on the crystal's structure and ground state.", "The crystal lies 16 meV per atom above another structure of this formula, one from the Materials Project in space group Cmcm."]}, "run_times": {"this_property": ["Our DFT code, r²SCAN single point with electric field gradients (4 atoms, 11,109 k-points): 9 s on 16 vCPUs (AMD EPYC).", "Our DFT code, r²SCAN single point with electric field gradients (4 atoms, 4,335 k-points): 23 s on 4 vCPUs (Intel Xeon).", "Our DFT code, r²SCAN single point (4 atoms, 2,352 k-points): 26 s on 4 vCPUs (Intel Xeon).", "Together these used 5.7 vCPU-minutes."]}}